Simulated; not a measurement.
{"formula": "SrSnTe2", "space_group": "R-3m", "property": "spin–orbit splittings at the band edges", "method": {"name": "r²SCAN with spin–orbit coupling", "program": "dft", "known_error": "In our tests on 11 semiconductors with no atom heavier than tellurium, r²SCAN's split-off energies were typically 5% under the measured ones (in Carrier and Wei, arXiv:cond-mat/0403409), while its gaps are usually too narrow, and its spin splittings have had only one test against measurement (Sakano et al., arXiv:1205.3005)."}, "notes": ["The bands, and so the gap, were made self-consistent with spin–orbit coupling, with no atom moved.", "The crystal has an inversion, which with time reversal keeps every level twofold, so no band's spins are split.", "Coordinates of k are in the reciprocal axes of the conventional cell.", "The remaining notes are on the crystal's structure and ground state.", "The gap in r²SCAN+rVV10 is typically 20 to 30% too narrow, by our tests.", "With spin–orbit coupling a gap in r²SCAN+rVV10 is usually too narrow, so it needn't be nearer the real one than the gap without."], "structure": {"cell": {"a": 4.603, "c": 22.794}, "sites": [["Sr", "3a", 0, 0, 0], ["Sn", "3b", 0, 0, 0.5], ["Te", "6c", 0, 0, 0.2462]], "relaxed_in": "r²SCAN+rVV10", "starting_structure": "a calculated one from the Alexandria database"}, "values": {"r²SCAN_gap_without_the_coupling_eV": 1.47, "r²SCAN_gap_with_the_coupling_eV": 1.28, "valence_top_at": "zone-boundary point k = (0, 0, 1.5)", "conduction_bottom_at": "zone-boundary point k = (0, 0, 1.5)", "valence_spin_splitting_meV": 0, "valence_spin_splitting_coefficient_α_eV_Å": 0, "conduction_spin_splitting_meV": 0, "conduction_spin_splitting_coefficient_α_eV_Å": 0}, "ground_state": {"method": "r²SCAN+rVV10", "program": "dft", "energy_above_hull_meV_per_atom": 60, "magnetic_order": "none"}, "notes_on_the_results": {"notes": ["Without the coupling, the valence edge at the zone-boundary point k = (0, 0, 1.5) has three levels within 976 meV. With it, the second pair of levels there lies 798 meV lower than the first, and the third 1.42 eV lower. The closest fit to one threefold level has a split-off energy of 776 meV. That doesn't count as a value, since levels so far apart may be unrelated, and fit by chance.", "Without the coupling, the conduction edge at the zone-boundary point k = (0, 0, 1.5) has three levels within 385 meV. With it, the second pair of levels there lies 428 meV higher than the first, and the third 637 meV higher. The closest fit to one threefold level has a split-off energy of 406 meV. That doesn't count as a value, since levels so far apart may be unrelated, and fit by chance.", "The remaining notes are on the crystal's structure and ground state.", "Another structure of this formula, one from OQMD in space group P4/mmm, lies 29 meV per atom below the crystal."]}, "run_times": {"this_property": ["r²SCAN single point, 2 runs (4 atoms): 4 s (64 k-points) and 8 s (256 k-points) on 4 vCPUs (AMD EPYC).", "r²SCAN single point with band energies, 2 runs (4 atoms, 64 k-points): 4 s (bands at 7 k-points) and 6 s (bands at 48 k-points) on 4 vCPUs (AMD EPYC).", "r²SCAN+SOC single point with band energies (4 atoms, 64 k-points, with a search for the band edges over many further k-points): 6 s on 16 vCPUs (AMD EPYC).", "Together these used 3.1 vCPU-minutes."]}}